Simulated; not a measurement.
{"formula": "Au3SnBi2", "space_group": "Cmcm", "property": "Bader charges", "method": {"name": "r²SCAN+rVV10, with Bader's analysis of the density", "program": "our DFT code", "known_error": "In our tests on over 100 crystals, our DFT code's and VASP's mean charges of an element differed by 0.01 e in the median, and by about 0.3 e at most, in perchlorates, where our DFT code's match a calculation with all the electrons."}, "notes": ["A Bader charge is not an oxidation state: in a salt it's usually smaller, and in an alloy it also counts how the atoms share the space.", "Our own script averages the atoms' charges, and gives any maximum of the density on a bond between two like atoms of a non-metal or metalloid to those atoms.", "Electrons between the atoms, as in an electride, count as an atom's unless the density has a maximum there.", "The values leave out spin–orbit coupling."], "values": {"mean_charges_e": {"Au": -0.58, "Sn": 0.73, "Bi": 0.51}, "mean_basin_volumes_Å3": {"Au": 23.5, "Sn": 21.9, "Bi": 26.9}}, "structure": {"cell": {"a": 13.603, "b": 7.736, "c": 5.554}, "sites": [["Au", "4a", 0, 0, 0], ["Au", "8e", 0.3481, 0, 0], ["Sn", "4c", 0, 0.3241, 0.25], ["Bi", "8g", 0.1718, 0.8377, 0.25]], "relaxed_in": "r²SCAN+rVV10", "starting_structure": "a calculated one from the Alexandria database"}, "ground_state": {"method": "r²SCAN+rVV10", "program": "our DFT code", "energy_above_hull_meV_per_atom": 0, "magnetic_order": "none"}, "run_times": {"this_property": ["Our DFT code, r²SCAN+rVV10 single point with Bader charges (12 atoms, 320 k-points): 19 s on 16 vCPUs (AMD EPYC)."]}}